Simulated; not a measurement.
{"formula": "Y3Sc3In2", "space_group": "Pmmm", "property": "Bader charges", "method": {"name": "r²SCAN, with Bader's analysis of the density", "program": "our DFT code", "known_error": "In our tests on over 100 crystals, our DFT code's and VASP's mean charges of an element differed by 0.01 e in the median, and by about 0.3 e at most, in perchlorates, where our DFT code's match a calculation with all the electrons."}, "notes": ["Sites are numbered by element in the order of the structure's list, and are given only where an element's atoms differ by 0.05 e or more.", "A Bader charge is not an oxidation state: in a salt it's usually smaller, and in an alloy it also counts how the atoms share the space.", "Our own script averages the atoms' charges, and gives any maximum of the density on a bond between two like atoms of a non-metal or metalloid to those atoms.", "Electrons between the atoms, as in an electride, count as an atom's unless the density has a maximum there.", "The remaining notes are on the crystal's structure and ground state.", "r²SCAN can give a metal moments that are too large, or that the real one lacks, and can choose the wrong order."], "values": {"mean_charges_e": {"Y": 0.95, "Sc": 0.61, "In": -2.34}, "charges_of_unlike_sites_e": {"Y1": 0.94, "Y2": 1.01, "Y3": 0.9, "Sc1": 0.74, "Sc2": 0.55}, "mean_basin_volumes_Å3": {"Y": 21.4, "Sc": 19.9, "In": 42.3}}, "structure": {"cell": {"a": 4.739, "b": 4.725, "c": 9.321}, "sites": [["Y", "1a", 0, 0, 0], ["Y", "1c", 0, 0, 0.5], ["Y", "1f", 0.5, 0.5, 0], ["Sc", "1h", 0.5, 0.5, 0.5], ["Sc", "2s", 0.5, 0, 0.2581], ["In", "2r", 0, 0.5, 0.2543]], "relaxed_in": "r²SCAN", "starting_structure": "a calculated one from the Alexandria database"}, "ground_state": {"method": "r²SCAN", "program": "our DFT code", "energy_above_hull_meV_per_atom": 45, "magnetic_order": "ferromagnetic"}, "run_times": {"this_property": ["Our DFT code, r²SCAN single point with Bader charges (8 atoms, 448 k-points, spin-polarised): 31 s on 16 vCPUs (AMD EPYC)."]}}